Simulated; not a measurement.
{"formula": "Sr3Ga3N5", "space_group": "P-1", "property": "surface energy and band edges", "of": {"face": "(1 0 0)", "termination": "N, with 2 Sr at 0.27 Å beneath it as cut"}, "method": {"name": "r²SCAN on a slab, with HSE06 for the band edges that are marked so", "program": "dft", "known_error": "In our tests on ten faces, ionisation energies were on average 0.4 eV off in HSE06 and 0.8 in r²SCAN, and up to 1.1 and 1.7 too low (MgO), and seven faces' affinities 0.3 and 0.4 eV off on average, and up to 0.9 and 1.2; the surface energy is untested."}, "notes": ["The band edges are the crystal's own, and leave out the face's states in the gap.", "The cut breaks 10.1 Sr–N (2.53 to 2.72 Å) and 3.4 Ga–N (2.06 Å) bonds per nm², for the two new faces together.", "The slab is bare and stoichiometric. A learned potential (PET-OMat) chose its cut and starting positions, from which r²SCAN relaxed it, with its middle held. A reconstruction may have been missed.", "The remaining notes are on the crystal's structure and ground state.", "The gap in r²SCAN is typically 20 to 30% too narrow, by our tests."], "structure": {"cell": {"a": 5.932, "b": 7.212, "c": 8.684, "alpha": 108.36, "beta": 103.6, "gamma": 95.27}, "sites": [["Sr", "2i", 0.1564, 0.1548, 0.2025], ["Sr", "2i", 0.1682, 0.3623, 0.8733], ["Sr", "2i", 0.3184, 0.911, 0.6087], ["Ga", "2i", 0.2088, 0.455, 0.5686], ["Ga", "2i", 0.3776, 0.6212, 0.2845], ["Ga", "2i", 0.4088, 0.8159, 0.973], ["N", "2i", 0.1139, 0.5525, 0.3816], ["N", "2i", 0.2459, 0.723, 0.11], ["N", "2i", 0.2658, 0.0267, 0.9061], ["N", "2i", 0.3389, 0.2131, 0.5272], ["N", "2i", 0.4553, 0.6095, 0.7771]], "relaxed_in": "r²SCAN", "starting_structure": "a measured one from the Crystallography Open Database", "slab": {"atoms": 66, "thickness_A": 17.0, "surface_cell": {"a": 7.21, "b": 8.68, "gamma": 108.4}}}, "values": {"surface_energy_J_per_m2": 0.92, "ionisation_energy_eV": 3.19, "electron_affinity_eV": 1.3, "ionisation_energy_hse06_eV": 3.61, "electron_affinity_hse06_eV": 1.05, "gap_at_face_eV": 1.57, "empty_surface_states_below_conduction_bottom_eV": 0.32, "tensile_surface_stress_averaged_over_directions_N_per_m": 0.7, "outer_atoms_move_out_from_slab_middle_A": {"N": -0.04}}, "ground_state": {"method": "r²SCAN", "program": "dft", "energy_above_hull_meV_per_atom": 0, "magnetic_order": "none"}, "run_times": {"this_property": ["The learned potential PET-OMat, first guess at the structure, which DFT may not use (22 atoms): 14 s on 4 vCPUs (AMD EPYC).", "The learned potential PET-OMat, screening and relaxations of candidate slabs, 3 runs (at most 128 atoms): from 1.7 min (1 face) to 8.7 min (17 faces) on 16 vCPUs, summing to 12 min.", "r²SCAN relaxation in a fixed cell, 2 runs (44 atoms, 6 k-points, cell with vacuum, 6 steps): 37 to 46 s each on 4 vCPUs.", "r²SCAN single point, 4 runs: from 17 s (22 atoms, 45 k-points) to 57 s (44 atoms, 9 k-points, cell with vacuum) on 4 vCPUs, summing to 2.3 min.", "r²SCAN relaxation in a fixed cell, 4 runs (6 k-points, cell with vacuum): from 23 s (44 atoms, 7 steps) to 33 s (66 atoms, 6 steps) on 16 vCPUs (AMD EPYC), summing to 1.9 min.", "r²SCAN single point, 8 runs: from 10 s (44 atoms, 4 k-points, cell with vacuum) to 32 s (66 atoms, 12 k-points, cell with vacuum) on 16 vCPUs (AMD EPYC), summing to 2.5 min.", "r²SCAN single point with band energies, 3 runs (66 atoms, cell with vacuum): from 59 s (9 k-points, bands at 17 k-points) to 72 s (12 k-points, bands at 29 k-points) on 16 vCPUs (AMD EPYC), summing to 3.3 min.", "r²SCAN single point with band energies, 2 runs (22 atoms, 36 k-points, bands at 1 k-point): 16 to 17 s each on 4 vCPUs (AMD EPYC).", "HSE06 single point, 4 runs: from 32 s (22 atoms, 36 k-points) to 85 s (44 atoms, 6 k-points, cell with vacuum) on 16 vCPUs (AMD EPYC), summing to 3.6 min.", "Together these used 6.6 vCPU-hours.", "These runs were for 3 cuts of its faces together."]}}